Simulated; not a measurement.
{"formula": "LaRh2", "space_group": "Fd-3m", "property": "relaxed structure and ground state", "method": {"name": "r²SCAN", "program": "ABINIT 10.8.3", "in_general": "The crystal is relaxed with density functional theory in ABINIT, a plane-wave PAW code, using r²SCAN, a meta-GGA functional, with spin. DFT starts from a learned potential's guess (PET-MAD or PET-OMat) where that lies near the starting structure, and from the starting structure too where the guess goes far. A few collinear magnetic orders are tried wherever a moment survives, and the relaxation keeps the starting symmetry unless such an order lowers it. All this is at 0 K, for perfectly ordered crystals, without zero-point energy, spin–orbit coupling, a Hubbard U or long-range dispersion forces. ABINIT's PAW files are the JTH set, which was made with PBE."}, "structure": {"origin_choice": 2, "cell": {"a": 7.661}, "sites": [["La", "8a", 0.125, 0.125, 0.125], ["Rh", "16d", 0.5, 0.5, 0.5]], "relaxed_in": "r²SCAN", "starting_structure": "a measured one from the Crystallography Open Database", "before_relaxation": {"space_group": "Fd-3m", "origin_choice": 2, "cell": {"a": 7.628}, "sites": [["La", "8a", 0.125, 0.125, 0.125], ["Rh", "16d", 0.5, 0.5, 0.5]]}}, "values": {"volume_Å3_per_atom": 18.73, "density_g_per_cm3": 10.19, "formation_energy_eV_per_atom": -0.725, "band_gap_eV": 0.0, "magnetic_order": "none"}, "measured": ["Measured at an unlisted temperature: a = 7.628 Å (Transactions of the Metallurgical Society of AIME 245, 1561, 1969; COD 1539384). The relaxed volume is 1.3% larger."], "notes_on_the_results": {"notes": ["Relaxed LaRh₂: space group Fd-3m, 6 atoms in the primitive cell, 18.73 Å³ per atom, 10.19 g/cm³", "Neighbours: La has 12 Rh at 3.18 Å and 4 La at 3.32 Å. Rh has 6 Rh at 2.71 Å and 6 La at 3.18 Å [icosahedron].", "Formation energy: −0.725 eV per atom, from double hcp La (space group P6_3/mmc) and fcc Rh (space group Fm-3m).", "Magnetism: no moments. No lower state came from starting with parallel spins.", "Band gap (r²SCAN): none, so it is a metal. The density of states at the Fermi level, averaged over about 0.1 eV, is 0.43 per eV per atom."]}, "run_times": {"this_calculation": ["The learned potential PET-MAD, first guess at the structure, which DFT may not use (6 atoms): 12 s on 4 vCPUs (AMD EPYC).", "ABINIT, r²SCAN single point, 4 runs (6 atoms): from 65 s (6×6×6 k-mesh, light settings) to 2.5 min (6×6×6 k-mesh, spin-polarised, light settings) on 16 vCPUs, summing to 7.1 min.", "The learned potential PET-OMat, finite-difference Hessian to precondition DFT's relaxation (6 atoms): 10 s on 4 vCPUs (AMD EPYC).", "ABINIT, r²SCAN relaxation (6 atoms, 6×6×6 k-mesh, 2 steps): 2.3 min on 16 vCPUs (AMD EPYC).", "ABINIT, r²SCAN single point with band energies (6 atoms, 432 k-points, bands at 45 k-points): 2.9 min on 16 vCPUs (AMD EPYC).", "Together these used 3.3 vCPU-hours."]}}